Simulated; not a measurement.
{"formula": "Tl2GeTe5", "space_group": "P4/mbm", "property": "band gap", "method": {"name": "HSE06, without phonons or spin–orbit coupling", "program": "dft", "known_error": "In our tests on 27 semiconductors to which it gave under 1 eV, HSE06 missed the measured gap by 0.2 eV on average."}, "notes": ["Spin–orbit coupling, which is left out, may narrow or close this gap.", "In our tests on 202 insulators with thallium, it took 0.15 eV off the gap in the median, and up to 1.0.", "The remaining notes are on the crystal's structure and ground state.", "The ground state's band edges weren't searched for again with spin–orbit coupling, so its gap with that may be too wide. The ground state's two gaps alone don't show whether spin–orbit coupling has inverted the bands."], "caution": "The crystal's structure or ground state is in some doubt; see the notes after the results.", "values": {"band_gap_eV": 0.19, "gap_type": "direct", "valence_top_at": "M", "conduction_bottom_at": "M", "least_direct_gap_eV": 0.19, "band_gap_with_spin_orbit_eV": null}, "measured": ["Measured: band gap 0.17 eV (Seebeck curve shape)."], "structure": {"cell": {"a": 8.312, "c": 14.965}, "sites": [["Tl", "4e", 0, 0, 0.12], ["Tl", "4e", 0, 0, 0.3764], ["Ge", "4f", 0, 0.5, 0.1191], ["Te", "4f", 0, 0.5, 0.3721], ["Te", "4g", 0.1673, 0.6673, 0], ["Te", "4h", 0.3108, 0.8108, 0.5], ["Te", "8k", 0.3197, 0.8197, 0.2198]], "relaxed_in": "r²SCAN+rVV10", "starting_structure": "a calculated one from the Materials Project"}, "ground_state": {"method": "r²SCAN+rVV10", "program": "dft", "energy_above_hull_meV_per_atom": 0, "band_gap_eV": 0.0, "band_gap_with_spin_orbit_eV": 0.07, "magnetic_order": "none"}, "notes_on_the_results": {"notes": ["HSE06 with spin–orbit coupling gave no result. It could not be settled whether the bands cross in HSE06.", "The remaining notes are on the crystal's structure and ground state.", "Learned potentials relaxed some other structures of this formula and put them higher, and DFT didn't calculate them, so one may still be lower.", "The ground state's bands, in r²SCAN+rVV10, touch or overlap only slightly, and that functional can close a real gap."]}, "run_times": {"this_property": ["HSE06 single point with band energies, 6 runs (32 atoms): from 47 s (8 k-points, bands at 3 k-points) to 3.1 min (18 k-points, bands at 8 k-points) on 32 vCPUs, summing to 8.0 min."]}}